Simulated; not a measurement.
{"formula": "Al5C3N", "space_group": "P6_3/mmc", "property": "point defect", "of": {"defect": "interstitial H"}, "method": {"name": "r²SCAN supercell at one k-point, searched from several starting structures in PBEsol, corrected for its size, and set against HSE06's band edges", "program": "VASP 6.6.1, with our DFT code for the band edges and the permittivity, and pydefect 0.10.1 for the correction", "known_error": "Hydrogen's levels were 0.07 eV from measured ones on average in eight semiconductors; formation energies were 0.5 eV off for Schottky and Frenkel pairs, nearly all in halides, and a like calculation of neutral oxygen vacancies was 0.8 eV off."}, "notes": ["Charges from +1 to −1 were calculated, in a supercell of 126 atoms whose images lie 8.8 Å apart. There, at one mean-value k-point, away from Γ, VASP relaxed eleven defect structures with PBEsol, and then, with r²SCAN, the best at each charge that the defect held. A relaxation stops, often at its first step in the second functional, once it is predicted to gain under 4 meV more in the first or 8 meV in the second, and that gain is counted. One that runs out of steps may have up to 50 meV left. The size correction (after Kumagai and Oba) uses a static permittivity of 14 to 25 by axis.", "Aligned by the mean electrostatic potential, HSE06's valence-band top lies 0.53 eV below r²SCAN's, and its conduction-band bottom 0.05 eV below r²SCAN's, whose gap is 1.84 eV with the supercell's settings. Unless it is said below, a deep level stays put while those edges move, so its depth changes by that edge's shift.", "Only its likeliest places were calculated, so a lower one may have been missed. Only the nearest neighbours are listed, so longer bonds may be left out.", "The remaining notes are on the crystal's structure and ground state.", "A measured crystal that otherwise matches it is reported with a distortion to a lower symmetry, which the calculated one lacks.", "The gap in r²SCAN is typically 20 to 30% too narrow, by our tests."], "values": {"host_band_gap_eV": 2.32, "stable_charges": [1, -1], "transition_levels": [{"charges": "+1/-1", "above_valence_band_eV": 1.71, "below_conduction_band_eV": 0.61}], "formation_energy_with_fermi_level_at_valence_band_top_eV": {"+1": -0.07, "-1": 3.34}, "formation_energy_with_fermi_level_in_mid_gap_eV": 1.09, "growth_for_these_energies": {"favours_the_defect": "most", "chemical_potentials_from_elements_at_0_K_eV": {"H": -0.71}, "in_equilibrium_with": ["H₂ gas at 1000 K and 1 bar"]}}, "structure": {"cell": {"a": 3.328, "c": 20.806}, "sites": [["Al", "2c", "1/3", "2/3", 0.25], ["Al", "4e", 0, 0, 0.1541], ["Al", "4f", "1/3", "2/3", 0.0479], ["C", "2a", 0, 0, 0], ["C", "4f", "1/3", "2/3", 0.14], ["N", "2b", 0, 0, 0.25]], "relaxed_in": "r²SCAN", "starting_structure": "a measured one from the Crystallography Open Database"}, "ground_state": {"method": "r²SCAN", "program": "our DFT code", "energy_above_hull_meV_per_atom": 47, "magnetic_order": "none"}, "notes_on_the_results": {"notes": ["The level (+1/−1) takes more than one electron at once (negative U), and there the charge 0 lies 0.59 eV higher by a hydrogen-like estimate.", "At a charge of +1, it has 1 C at 1.12 Å. At a charge of −1, it has 3 Al at 1.78 Å.", "H₂ is taken as no richer than at 1000 K and 1 bar, and all else is at 0 K. With the Fermi level less than 0.07 eV above the valence-band top its energy is below zero, so it would form until it had pushed the Fermi level back.", "The remaining notes are on the crystal's structure and ground state.", "The crystal's relaxation began in space group P6_3mc with 18 atoms in the primitive cell, and ended within 0.03 Å of the higher symmetry of space group P6_3/mmc."]}, "run_times": {"this_property": ["Our DFT code, r²SCAN single point (18 atoms, 98 k-points): 6 s on 4 vCPUs (AMD EPYC).", "Our DFT code, HSE06 single point with band energies (18 atoms, 98 k-points, bands at 1 k-point): 44 s on 16 vCPUs (AMD EPYC).", "Our DFT code, r²SCAN single point with band energies (18 atoms, 162 k-points, bands at 4 k-points): 10 s on 4 vCPUs (AMD EPYC).", "Our DFT code, r²SCAN DFPT Γ-point phonons, permittivity and Born charges with their ground state (18 atoms, 128 k-points, further k-points of its own for the field's response): 25 s on 16 vCPUs (AMD EPYC).", "pydefect, finite-size charge corrections, 11 runs: 2 s each on 4 vCPUs (Intel Xeon), summing to 22 s.", "Its runs, timed or not, include those on the perfect crystal, and any on an element, but not those behind its hull of competing phases."]}}